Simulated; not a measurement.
{"property": "hyperfine couplings of a paramagnetic defect, as ESR and ENDOR would see them", "host": "α-quartz SiO₂", "formula": "SiO2", "defect": "S on a site of O", "symbol": "S_O", "charge": 1, "spin_S": "1/2", "method": "Every coupling is calculated by DFT, and not measured, in the plane-wave PAW program VASP 6.6.1 (a patched build), with the tensors as in Szász, Hornos, Marsman and Gali (Phys. Rev. B 88, 075202). Each is under its method's name: the screened hybrid HSE06; DD-PBE0, an unscreened hybrid with a share of 1/ε∞ = 0.417 of exact exchange (with ε∞ from r²SCAN in our DFT code); the meta-GGA r²SCAN; or the GGA PBEsol. With less exact exchange a trapped carrier tends to spread further. The cell has 144 sites, on r²SCAN's lattice from our DFT code, with the Γ point alone, a cutoff of 400 eV and the PAW files O, S_GW and Si_GW. The starting structure and the spin came from an earlier search over sites, shapes and spins, in r²SCAN and HSE06 in our DFT code. HSE06 relaxed it at that spin, aiming at forces under 0.05 eV/Å. Each method was then made self-consistent at that one structure and spin, from HSE06's orbitals. The contact term includes VASP's perturbative term for the core's polarisation at O, which VASP finds with a GGA's potential in every method. It leaves out the frozen core's polarisation at S and Si. The calculation is scalar-relativistic, with no spin–orbit coupling, and so has no g shift and no orbital term. It has no vibrations either. Nuclear spins, moments and abundances are from EasySpin's table, after Stone (IAEA INDC(NDS)-0658 and 0650).", "lab_check": "For nuclei other than transition-metal guests' own, the method passed its check against 73 measured couplings of 45 centres: HSE06's median error in a coupling's size was 7%, with 65 within 30%. DD-PBE0's was 7%, r²SCAN's 10% and PBEsol's 19%. HSE06's median error in 16 measured quadrupole couplings' sizes was 8%, and 58 of 71 centres had the point group of their source's model. Signs weren't checked, and many of the measured values were read from abstracts or from others' tables. Another 8 measured centres have no finished calculation.", "known_error": "In tests in HSE06 on a few centres, the largest coupling of the atom with the most spin changed by up to 7% in a cell twice as large (5 centres, in SiC, AlN, Si₃N₄ and HfO₂), by up to 3% with a higher cutoff and finer grids (9 centres), and by under 1% when relaxed further (10). In the first two of those tests, weaker couplings changed by up to 11% and 6%. All of those were at the Γ point. For five more centres in smaller cells of InGaZnO₄, In₂O₃ and ZnO, three of them at a mean-value point, the higher cutoff and finer grids changed none by over 4%. In narrower gaps the spin reaches further, and the errors are larger: for Se⁺ in Si, in PBEsol, 512 sites on a mesh changed the nearest Si's coupling by about 20%, and a weaker one by over a factor of two. Each PAW file was tested on a few small radicals or free ions, against all-electron X2C in PySCF in the same functional, with the coupling's operator by our own code. Each isotope below has VASP's error in a for the worst test with s-like spin, and for the worst with pure p or d spin, whose a comes from polarisation alone, where there was such a test. Those errors are percentages of the all-electron HSE06 value, and a positive one lies on the side away from zero. With p or d spin, much of r²SCAN's and PBEsol's difference from HSE06 in a is this error in the core's treatment, so b and the atoms' spins compare the functionals more fairly. The field gradients weren't tested in that way. Quadrupole couplings of B, Zn, Ga, Ge and In may be somewhat off. Searching 61 defects again, with three times the random moves, found a lower state at 7 of their 183 stable charges (4%).", "definitions": "Couplings are for H = S·A·I, with the state's whole spin S, and include the sign of the isotope's magnetic moment. The isotropic part a is the contact term. The axial part b is half of the dipolar principal value of largest size, so an axial tensor has a + 2b along its axis and a − b across it. At g = 2, 28.0 MHz splits a line by 1 mT. Vzz is the electric field gradient's principal value of largest size, and η is |Vxx − Vyy|/|Vzz|. In the methods other than HSE06, b and Vzz are from the principal values whose axes lie nearest to HSE06's. An atom's spin is the net spin, in electrons, of all the space that is nearer to it than to any other atom, so a vacancy's is shared among its neighbours. The parts by angular momentum are those within its PAW sphere, which misses much of a diffuse orbital and can take in some of a neighbour's. Places are in Å from the defect's middle. They and the axes are in the Cartesian frame of the primitive cell below. A small v is a vacancy.", "structure_in_HSE06": {"in_words": "One S lies 0.63 Å from a 2-fold site of O, with 2 Si at 2.17 to 2.18 Å.", "atoms_as_element_x_y_z_spin": ["S 0.00 0.00 0.00 0.83", "Si -1.89 0.89 0.60 0.00", "Si 1.09 1.18 -1.48 0.00"]}, "spin_on_all_atoms_by_element": {"HSE06": {"O": 0.17, "S": 0.83, "Si": -0.01}, "DD-PBE0": {"O": 0.14, "S": 0.87, "Si": -0.01}, "r²SCAN": {"O": 0.22, "S": 0.79, "Si": -0.01}, "PBEsol": {"O": 0.29, "S": 0.71, "Si": 0.0}}, "isotopes": {"³³S": {"I": "3/2", "γ/2π_MHz/T": 3.272, "Q_barn": -0.0678, "natural_abundance_percent": 0.76, "tests_on_radicals": {"with s-like spin": {"all_electron_a_in_HSE06_MHz": 230, "VASP's_error_percent": {"HSE06": 1, "r²SCAN": -3, "PBEsol": 3}}, "with pure p spin": {"all_electron_a_in_HSE06_MHz": 34.3, "VASP's_error_percent": {"HSE06": -1, "r²SCAN": -18, "PBEsol": 18}}, "VASP's_error_in_b_in_HSE06_percent": 0}}, "²⁹Si": {"I": "1/2", "γ/2π_MHz/T": -8.465, "natural_abundance_percent": 4.6832, "tests_on_radicals": {"with s-like spin": {"all_electron_a_in_HSE06_MHz": -416, "VASP's_error_percent": {"HSE06": 1, "r²SCAN": -5, "PBEsol": 2}}, "with pure p spin": {"all_electron_a_in_HSE06_MHz": -145, "VASP's_error_percent": {"HSE06": 3, "r²SCAN": -15, "PBEsol": 8}}, "VASP's_error_in_b_in_HSE06_percent": -1}}, "¹⁷O": {"I": "5/2", "γ/2π_MHz/T": -5.774, "Q_barn": -0.0256, "natural_abundance_percent": 0.038, "tests_on_radicals": {"with s-like spin": {"all_electron_a_in_HSE06_MHz": -275, "VASP's_error_percent": {"HSE06": 3, "r²SCAN": 15, "PBEsol": 6}}, "with pure p spin": {"all_electron_a_in_HSE06_MHz": -58.8, "VASP's_error_percent": {"HSE06": 5, "r²SCAN": 69, "PBEsol": 19}}, "VASP's_error_in_b_in_HSE06_percent": 2}}}, "about_the_shells": "No symmetry was imposed on the runs. The approximate point group has those of the crystal's operations that keep the nearby atoms within 0.07 Å (0.2 Å in a flexible network, if its bonds match), and the main spins and their couplings within 15%, in HSE06 or on a mesh if one was run. Spins and tensors are averaged over it, since the supercell and its k-point often have less symmetry than the defect. Where they split like nuclei by more than that, the group found is too low. A shell is the nuclei of one element that lie about as far from the defect's middle and whose principal values match within about 5% of the largest, by symmetry or by chance. Its values are their mean, and its place, neighbours and axis are those of one of them. Only the defect's own atoms, those with the most spin and the most strongly coupled are given, and none that lies nearly as close to the defect's image in the next cell. The values are for one frozen structure, whose spin can be gathered on fewer atoms than ESR finds. A real centre that hops or tunnels between like distortions shows their average, and one on another of the host's sites may differ.", "approximate_point_group": "C1", "shells": [{"nucleus": "³³S", "count": 1, "role": "the defect's own and the one with the most spin in HSE06", "place_Å": "0.00 0.00 0.00", "neighbours": "2 Si at 2.17 to 2.18 Å", "spin_on_each_atom": {"HSE06": 0.834, "DD-PBE0": 0.869, "r²SCAN": 0.789, "PBEsol": 0.713}, "spin_in_its_sphere_in_HSE06": {"s": 0.018, "p": 0.515, "d": 0.001}, "isotropic_a_MHz": {"HSE06": 25.8, "DD-PBE0": 33.9, "r²SCAN": 56.2, "PBEsol": 21.3}, "axial_b_MHz": {"HSE06": 83.2, "DD-PBE0": 85.9, "r²SCAN": 78.3, "PBEsol": 71.8}, "principal_values_in_HSE06_MHz": [192, -58.4, -56.5], "axis_of_b_in_HSE06": "0.44 0.53 0.73", "quadrupole_coupling_eQVzz/h_MHz": {"HSE06": -33.7, "DD-PBE0": -35.6, "r²SCAN": -30.5, "PBEsol": -26.3}, "η_in_HSE06": 0.55}, {"nucleus": "²⁹Si", "count": 2, "place_Å": "-1.89 0.89 0.60", "from_the_nearest_atom_with_the_most_spin_Å": 2.17, "neighbours": "3 O at 1.58 to 1.59 Å and 1 S at 2.17 Å", "spin_on_each_atom": {"HSE06": -0.003, "DD-PBE0": -0.003, "r²SCAN": -0.006, "PBEsol": -0.002}, "spin_in_its_sphere_in_HSE06": {"s": -0.002, "p": -0.006, "d": -0.002}, "isotropic_a_MHz": {"HSE06": 20.3, "DD-PBE0": 21.2, "r²SCAN": 21.3, "PBEsol": 18.6}, "axial_b_MHz": {"HSE06": 0.49, "DD-PBE0": 0.56, "r²SCAN": 0.61, "PBEsol": 0.37}, "principal_values_in_HSE06_MHz": [21.3, 19.9, 19.8], "axis_of_b_in_HSE06": "0.90 -0.07 -0.43"}, {"nucleus": "¹⁷O", "count": 1, "place_Å": "-0.17 -2.87 -0.55", "from_the_nearest_atom_with_the_most_spin_Å": 2.93, "neighbours": "2 Si at 1.62 Å", "spin_on_each_atom": {"HSE06": 0.022, "DD-PBE0": 0.018, "r²SCAN": 0.029, "PBEsol": 0.035}, "spin_in_its_sphere_in_HSE06": {"s": 0.001, "p": 0.017}, "isotropic_a_MHz": {"HSE06": -9.36, "DD-PBE0": -9.3, "r²SCAN": -11.3, "PBEsol": -8.67}, "core's_part_of_a_in_HSE06_MHz": 2.73, "axial_b_MHz": {"HSE06": -3.7, "DD-PBE0": -2.96, "r²SCAN": -4.82, "PBEsol": -5.54}, "principal_values_in_HSE06_MHz": [-16.8, -5.69, -5.63], "axis_of_b_in_HSE06": "0.02 0.99 0.11", "quadrupole_coupling_eQVzz/h_MHz": {"HSE06": -5.27, "DD-PBE0": -5.4, "r²SCAN": -4.98, "PBEsol": -4.89}, "η_in_HSE06": 0.26}, {"nucleus": "¹⁷O", "count": 1, "place_Å": "1.11 0.10 -2.65", "from_the_nearest_atom_with_the_most_spin_Å": 2.87, "neighbours": "2 Si at 1.59 to 1.63 Å", "spin_on_each_atom": {"HSE06": 0.028, "DD-PBE0": 0.022, "r²SCAN": 0.036, "PBEsol": 0.043}, "spin_in_its_sphere_in_HSE06": {"s": 0.001, "p": 0.023}, "isotropic_a_MHz": {"HSE06": -6.36, "DD-PBE0": -7.04, "r²SCAN": -7.89, "PBEsol": -4.6}, "core's_part_of_a_in_HSE06_MHz": 3.9, "axial_b_MHz": {"HSE06": -5.09, "DD-PBE0": -4.13, "r²SCAN": -6.46, "PBEsol": -7.18}, "principal_values_in_HSE06_MHz": [-16.5, -1.32, -1.22], "axis_of_b_in_HSE06": "-0.65 -0.38 0.66", "quadrupole_coupling_eQVzz/h_MHz": {"HSE06": -5.02, "DD-PBE0": -5.17, "r²SCAN": -4.71, "PBEsol": -4.6}, "η_in_HSE06": 0.13}, {"nucleus": "¹⁷O", "count": 1, "place_Å": "0.99 -0.03 2.95", "from_the_nearest_atom_with_the_most_spin_Å": 3.11, "neighbours": "2 Si at 1.62 Å", "spin_on_each_atom": {"HSE06": 0.022, "DD-PBE0": 0.018, "r²SCAN": 0.028, "PBEsol": 0.034}, "spin_in_its_sphere_in_HSE06": {"s": 0.001, "p": 0.016}, "isotropic_a_MHz": {"HSE06": -9.13, "DD-PBE0": -9.06, "r²SCAN": -11.3, "PBEsol": -9.02}, "core's_part_of_a_in_HSE06_MHz": 2.5, "axial_b_MHz": {"HSE06": -3.38, "DD-PBE0": -2.76, "r²SCAN": -4.47, "PBEsol": -5.2}, "principal_values_in_HSE06_MHz": [-15.9, -5.76, -5.73], "axis_of_b_in_HSE06": "0.41 -0.28 0.87", "quadrupole_coupling_eQVzz/h_MHz": {"HSE06": -5.31, "DD-PBE0": -5.44, "r²SCAN": -5.01, "PBEsol": -4.94}, "η_in_HSE06": 0.31}, {"nucleus": "¹⁷O", "count": 1, "place_Å": "-1.52 1.97 1.68", "from_the_nearest_atom_with_the_most_spin_Å": 3.01, "neighbours": "2 Si at 1.58 to 1.63 Å", "spin_on_each_atom": {"HSE06": 0.029, "DD-PBE0": 0.024, "r²SCAN": 0.036, "PBEsol": 0.043}, "spin_in_its_sphere_in_HSE06": {"s": 0.001, "p": 0.025}, "isotropic_a_MHz": {"HSE06": -2.4, "DD-PBE0": -3.3, "r²SCAN": -3.93, "PBEsol": -1.02}, "core's_part_of_a_in_HSE06_MHz": 4.24, "axial_b_MHz": {"HSE06": -5.31, "DD-PBE0": -4.45, "r²SCAN": -6.54, "PBEsol": -7.1}, "principal_values_in_HSE06_MHz": [-13.0, 2.98, 2.84], "axis_of_b_in_HSE06": "0.81 -0.49 -0.32", "quadrupole_coupling_eQVzz/h_MHz": {"HSE06": -5.37, "DD-PBE0": -5.52, "r²SCAN": -5.06, "PBEsol": -4.99}, "η_in_HSE06": 0.32}, {"nucleus": "¹⁷O", "count": 1, "place_Å": "2.44 1.41 -0.67", "from_the_nearest_atom_with_the_most_spin_Å": 2.9, "neighbours": "2 Si at 1.59 to 1.64 Å", "spin_on_each_atom": {"HSE06": 0.026, "DD-PBE0": 0.021, "r²SCAN": 0.031, "PBEsol": 0.036}, "spin_in_its_sphere_in_HSE06": {"p": 0.021}, "isotropic_a_MHz": {"HSE06": -1.74, "DD-PBE0": -2.51, "r²SCAN": -2.9, "PBEsol": -0.61}, "core's_part_of_a_in_HSE06_MHz": 3.67, "axial_b_MHz": {"HSE06": -4.72, "DD-PBE0": -4.0, "r²SCAN": -5.72, "PBEsol": -6.07}, "principal_values_in_HSE06_MHz": [-11.2, 3.06, 2.89], "axis_of_b_in_HSE06": "0.78 0.17 -0.60", "quadrupole_coupling_eQVzz/h_MHz": {"HSE06": -5.3, "DD-PBE0": -5.43, "r²SCAN": -5.03, "PBEsol": -4.95}, "η_in_HSE06": 0.24}, {"nucleus": "¹⁷O", "count": 1, "place_Å": "-2.10 -1.74 -1.88", "from_the_nearest_atom_with_the_most_spin_Å": 3.31, "neighbours": "2 Si at 1.62 Å", "spin_on_each_atom": {"HSE06": 0.015, "DD-PBE0": 0.013, "r²SCAN": 0.017, "PBEsol": 0.02}, "spin_in_its_sphere_in_HSE06": {"s": 0.001, "p": 0.009}, "isotropic_a_MHz": {"HSE06": -5.46, "DD-PBE0": -5.57, "r²SCAN": -6.82, "PBEsol": -5.08}, "core's_part_of_a_in_HSE06_MHz": 1.41, "axial_b_MHz": {"HSE06": -2.03, "DD-PBE0": -1.74, "r²SCAN": -2.55, "PBEsol": -2.77}, "principal_values_in_HSE06_MHz": [-9.51, -3.44, -3.41], "axis_of_b_in_HSE06": "0.54 0.71 0.46", "quadrupole_coupling_eQVzz/h_MHz": {"HSE06": -5.27, "DD-PBE0": -5.37, "r²SCAN": -5.0, "PBEsol": -4.97}, "η_in_HSE06": 0.36}], "agreement_between_methods": {"about": "Each is against HSE06. The overlap is 1 − Σ|s − s′|/Σ(|s| + |s′|) over all atoms, and is 1 where their spins are the same. The counts and the mean are over the shells above that have a principal value of 5 MHz or more in HSE06, and the mean is of the changes' sizes, in the principal value whose axis lies nearest to that of HSE06's largest.", "DD-PBE0": {"overlap_of_the_atoms'_spins": 0.96, "shells_with_the_same_sign_of_a": "8 of 8", "same_strongest_shell": true, "mean_change_in_the_largest_principal_value_percent": 7}, "r²SCAN": {"overlap_of_the_atoms'_spins": 0.95, "shells_with_the_same_sign_of_a": "8 of 8", "same_strongest_shell": true, "mean_change_in_the_largest_principal_value_percent": 22}, "PBEsol": {"overlap_of_the_atoms'_spins": 0.88, "shells_with_the_same_sign_of_a": "8 of 8", "same_strongest_shell": true, "mean_change_in_the_largest_principal_value_percent": 15}}, "host_crystal": {"space_group": "P3_221", "primitive_cell_Å": ["4.9192 0.0000 0.0000", "-2.4596 4.2602 0.0000", "0.0000 0.0000 5.4160"], "supercell_matrix": [[-2, 1, 0], [-2, -3, 0], [2, 1, 2]], "nearest_image_Å": 13}, "run_times": ["a rough start in PBEsol or PBEsol+U, an HSE06 relaxation, and the couplings in HSE06 and then in the three other methods, in VASP (144 atoms): 3,637 s on 16 vCPUs (AMD EPYC)."]}